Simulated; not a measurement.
{"formula": "Sr3Er2UAs6", "space_group": "C2/m", "property": "relaxed structure and formation energy", "method": {"name": "r²SCAN+rVV10", "program": "our DFT code", "known_error": "On compounds of Pa to Cm in our tests, with or without rVV10, it missed over 50 measured formation enthalpies by 0.07 to 0.08 eV per atom and 147 volumes by 2.2% on average. Its competing phases and elements may have used any of our builds. Put on one zero, their energies agreed within 0.13 meV per atom in nine of ten, but about one magnetic run in fifty ended in another state."}, "notes": ["A learned potential took the relaxation's first steps, and DFT finished it. No distortion of lower symmetry was looked for, except any that an order of spins or orbitals brings, so the crystal may be unstable against one.", "The values with spin–orbit coupling rest on a further run, with no atom moved. All the others leave it out. With Pa to Cm we haven't tested the coupling's effect on the formation energy against measurement, and it can differ much between functionals and between programs.", "The hull is built from a list of measured and predicted phases of these elements, in the same method. Most of those were relaxed by a learned potential and then loosely by DFT, which in a few left the potential's cell as it was.", "A label such as Sr1 counts that element's sites, in the structure's order.", "Our list of phases has no other structure of this formula, so none was compared.", "Er is calculated as trivalent, with its 4f electrons held in the core, so their moment and levels are left out. Its PAW file is pslibrary's, regenerated with an added f projector that was set by agreement with VASP.", "Holding 4f in the core leaves false steps in formation energy from one lanthanide to the next. The energy above the hull mostly cancels these steps. A frozen 4f shell overstates the lanthanides' contraction. In our r²SCAN tests against measured cells, insulators' volumes were typically 2% too large with Pr or Nd and 1 to 2% too small with Dy to Tm, against 0.5% too large with Y, La or Lu.", "Uranium has no stable isotope, so this crystal is radioactive.", "In our tests on compounds of Th, Pa and U, spin–orbit coupling's change in the formation energy was up to 0.08 eV per atom more positive in VASP than in our DFT code.", "With spin–orbit coupling a gap in r²SCAN+rVV10 is usually too narrow, so it needn't be nearer the real one than the gap without.", "Its values with spin–orbit coupling are our DFT code's without it, plus the changes that VASP finds in r²SCAN, since our DFT code can't add it with our PAW files that hold 4f electrons in the core."], "caution": "Some of these results are doubtful; see the notes after them.", "structure": {"cell": {"a": 7.233, "b": 12.521, "c": 7.477, "beta": 108.79}, "sites": [["Sr", "2a", 0, 0, 0], ["Sr", "4g", 0, 0.33, 0], ["Er", "4h", 0, 0.1661, 0.5], ["U", "2d", 0, 0.5, 0.5], ["As", "4i", 0.2524, 0, 0.7167], ["As", "8j", 0.2325, 0.3394, 0.7167]], "relaxed_in": "r²SCAN+rVV10", "before_relaxation": {"source": "a calculated one from the Alexandria database", "space_group": "C2/m", "cell": {"a": 7.298, "b": 12.64, "c": 7.534, "beta": 108.84}, "sites": [["Sr", "2a", 0, 0, 0], ["Sr", "4g", 0, 0.33, 0], ["Er", "4h", 0, 0.1661, 0.5], ["U", "2d", 0, 0.5, 0.5], ["As", "4i", 0.2527, 0, 0.7161], ["As", "8j", 0.2321, 0.3397, 0.7163]]}}, "values": {"formation_energy_eV_per_atom": -1.44, "energy_above_hull_meV_per_atom": 36, "band_gap_eV": 0.72, "gap_is_direct": false, "least_direct_gap_eV": 0.75, "density_g_per_cm3": 6.66, "volume_Å3_per_atom": 26.71, "magnetic_order_without_4f_moments": "none", "formation_energy_with_spin_orbit_eV_per_atom": -1.442, "band_gap_with_spin_orbit_eV": 0.58, "least_direct_gap_with_spin_orbit_eV": 0.59, "dimensions_of_bonding": 3, "is_polar": false, "nearest_neighbours_Å": {"U–As": 2.78, "Er–As": 2.89, "Sr–As": 3.1}, "neighbours": {"Sr1": "6 As (4 at 3.10 and 2 at 3.21 Å) [SrAs₆ octahedron, angles 81 to 99°]", "Sr2": "6 As (2 at 3.10, 2 at 3.13 and 2 at 3.18 Å) [SrAs₆ octahedron, angles 80 to 98°]", "Er": "6 As (2 at 2.89 and 4 at 2.90 Å) [ErAs₆ octahedron, angles 83 to 95°]", "U": "6 As at 2.78 Å [UAs₆ octahedron]", "As1": "1 U at 2.78 Å, 2 Er at 2.89 Å and 3 Sr (2 at 3.13 and 1 at 3.21 Å)", "As2": "1 U at 2.78 Å, 2 Er at 2.90 Å and 3 Sr (2 at 3.10 and 1 at 3.18 Å)"}, "lowest_mixture_of_other_formulas": [{"formula": "Sr2UAs3", "space_group": "Fddd", "share_of_atoms": 0.5, "formation_energy_eV_per_atom": -1.309, "structure_is_from": "Alexandria"}, {"formula": "ErAs", "space_group": "Fm-3m", "share_of_atoms": 0.333, "formation_energy_eV_per_atom": -1.817, "structure_is_from": "the Materials Project"}, {"formula": "SrAs", "space_group": "P-62m", "share_of_atoms": 0.167, "formation_energy_eV_per_atom": -1.297, "structure_is_from": "the Materials Project"}], "energy_above_that_mixture_meV_per_atom": 36}, "notes_on_the_results": {"notes": ["Through its 6 As, each Sr shares edges with 6 Sr, 4 Er and 2 U, and corners with 4 Er and 2 U. Through its 6 As, Er shares edges with 6 Sr, 3 Er and 3 U, and corners with 6 Sr. Through its 6 As, U shares edges with 6 Sr and 6 Er, and corners with 6 Sr.", "The formation energy is relative to fcc Sr (ferromagnetic in r²SCAN+rVV10, unlike the real metal; the moments lower that metal by about 8 meV per Sr atom), hcp Er (taken without spin, though weak 5d moments would lower that metal by about 20 meV per atom in r²SCAN with 4f frozen), α-U and grey As.", "No moments survive from a start with parallel spins.", "The band gap is indirect, from a point near k = (0.41, 0.02, −0.34) to a point near k = (0.64, 0.03, −0.33). At their nearest, the two edges' k-points lie 0.22 Å⁻¹ apart. The least direct gap lies at a point near k = (0.45, 0.14, −0.37). Here k is in the reciprocal axes of the conventional cell.", "In VASP's r²SCAN, the gap with spin–orbit coupling is 0.59 eV, against 0.73 eV without it. Spin–orbit coupling changes the gap by at most a third, and on average narrows the direct gaps by under a third of the least one, so the bands are taken not to be inverted by it. Its band edges weren't searched for again with spin–orbit coupling, so its gap with that may be too wide.", "At its size, the gap in r²SCAN+rVV10 is typically 20 to 40% too narrow, by our tests, and can be under half the real one."]}, "run_times": {"relaxation_and_ground_state": ["The learned potential PET-OMat, first guess at the structure, which DFT may not use (12 atoms): 9 s on 4 vCPUs (Intel Xeon).", "Our DFT code, r²SCAN+rVV10 single point (12 atoms, 30 k-points, spin-polarised): 37 s on 4 vCPUs (Intel Xeon).", "Our DFT code, r²SCAN+rVV10 single point, 2 runs (12 atoms): 14 s (5×5×5 k-mesh) and 21 s (192 k-points) on 16 vCPUs (Intel Xeon).", "Our DFT code, r²SCAN+rVV10 relaxation (12 atoms, 63 k-points, 4 steps): 55 s on 16 vCPUs (Intel Xeon).", "Our DFT code, r²SCAN+rVV10 single point with band energies, 3 runs (12 atoms, 84 k-points): from 9 s (bands at 71 k-points) to 55 s (bands at 152 k-points) on 16 vCPUs, summing to 80 s."]}}